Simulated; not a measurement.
{"material": "amorphous B₀.₇Nb₀.₃O₁.₈ on 4H-SiC", "family": "amorphous insulators on GaN and silicon carbide", "design": {"channel": "4H-SiC", "host": "B", "guest": "Nb", "share": 0.3, "nitrogen": 0}, "what": "one periodic stack of amorphous B₀.₇Nb₀.₃O₁.₈ and 4H-SiC(0001), with two interfaces", "formula": "Nb12B28C120H24O84Si120", "method": "Quenched from the melt with the learned potential PET-MAD, and partly relaxed in r²SCAN with the channel's inner planes held. The barriers use this stack's line-up, HSE06 edges for the channel, and dielectric-dependent PBE0 edges for the vibrating glass. The channel is two mirrored halves, whose backs are capped with hydrogen and face each other across a gap.", "check_against_measurements": {"summary": "Barriers for holes were compared with 18 photoemission values from three groups, mostly of simple oxides on GaN. A change of insulator within one group's values was 0.63 eV off, against 1.03 eV for predicting no change, but among the metal oxides alone it was hardly better than predicting no change. Barriers for electrons failed the same check (1.6 eV off, no better than no change), and oxynitrides, the interface's own dipole and the other properties are unchecked.", "properties": {"barrier for holes": {"bar": "missed, with an error in a change of 0.63 eV, where 0.5 was allowed and predicting no change gives 1.03", "least_change_taken_as_resolved": "0.65 eV"}}, "failed": {"barrier for electrons": "an error in a change of 1.63 eV, against a bar of 0.50 and 1.60 for predicting no change"}}, "known_limit": "Against 12 measured cases on GaN and SiC, ten of this method's conduction edges were within about 0.8 eV, as often high as low. MgO's was about 3 eV too low, and that of an oxide of Al and Ti 1.5 eV too high. So a change in the barrier for electrons between insulators was no better than predicting none.", "caveats": ["By our own rule, a cell is partly crystallised if its cations' strongest Bragg peak is over half a perfect crystal's. Glassy ones have 0.15 to 0.4 of it, and some lie between.", "The hybrid's gaps of these glasses can miss those of real films by about 2 eV either way. Silica's is 9.9 eV against a measured 8.9 (Afanas'ev and Stesmans, 2000), and MgO's barriers on GaN are 2.3 eV for holes and 0.1 for electrons, against a measured 1.2 and 2.8 (Supardan and colleagues, 2019)."], "quench_ps": 13.8, "partly_crystallised": false, "strongest_bragg_peak_of_the_cations": 0.201, "barriers_ev": {"electrons": -0.057, "holes": 3.749}, "r2scan_gap_at_one_k_point_ev": 0.343, "largest_force_left_ev_angstrom": 0.148, "structure_from_learned_potential": {"lattice_angstrom": [[9.228, 5.328, 0.0], [-9.228, 5.328, 0.0], [0.0, 0.0, 46.862]], "sites_fractional": [["Si", 0.9988, 0.4974, 0.5834], ["Si", 0.1664, 0.8323, 0.585], ["Si", 0.0, 0.0041, 0.5864], ["Si", 0.1605, 0.3242, 0.5865], ["Si", 0.3352, 0.6702, 0.5845], ["Si", 0.3348, 0.1717, 0.5874], ["Si", 0.4997, 0.4994, 0.5841], ["Si", 0.6591, 0.8321, 0.5854], ["Si", 0.503, 0.0057, 0.5838], ["Si", 0.6623, 0.3286, 0.5842], ["Si", 0.8287, 0.6658, 0.5848], ["Si", 0.8345, 0.1754, 0.584], ["C", 0.1662, 0.6662, 0.5715], ["C", 0.3326, 0.0025, 0.5725], ["C", 0.1671, 0.1651, 0.5716], ["C", 0.3291, 0.4972, 0.5727], ["C", 0.4985, 0.8366, 0.5705], ["C", 0.4991, 0.3332, 0.571], ["C", 0.6648, 0.6686, 0.5709], ["C", 0.8301, 0.0013, 0.5733], ["C", 0.6674, 0.1683, 0.5695], ["C", 0.8304, 0.499, 0.5717], ["C", 0.9983, 0.8344, 0.5727], ["C", 0.0025, 0.3339, 0.5701], ["Si", 0.1669, 0.6666, 0.5311], ["Si", 0.333, 0.0009, 0.5317], ["Si", 0.1672, 0.1665, 0.5316], ["Si", 0.3318, 0.4987, 0.5318], ["Si", 0.5, 0.8341, 0.5308], ["Si", 0.4994, 0.3328, 0.5312], ["Si", 0.6663, 0.6671, 0.5311], ["Si", 0.8326, 0.0001, 0.5319], ["Si", 0.6669, 0.1669, 0.5304], ["Si", 0.8322, 0.4996, 0.5312], ["Si", 0.9998, 0.834, 0.5317], ["Si", 0.001, 0.3332, 0.5307], ["C", 0.1667, 0.5, 0.5177], ["C", 0.3333, 0.8333, 0.5177], ["C", 0.1667, 1.0, 0.5177], ["C", 0.3333, 0.3333, 0.5177], ["C", 0.5, 0.6667, 0.5177], ["C", 0.5, 0.1667, 0.5177], ["C", 0.6667, 0.5, 0.5177], ["C", 0.8333, 0.8333, 0.5177], ["C", 0.6667, 1.0, 0.5177], ["C", 0.8333, 0.3333, 0.5177], ["C", 0.0, 0.6667, 0.5177], ["C", 0.0, 0.1667, 0.5177], ["Si", 0.1667, 0.5, 0.4773], ["Si", 0.3333, 0.8333, 0.4773], ["Si", 0.1667, 1.0, 0.4773], ["Si", 0.3333, 0.3333, 0.4773], ["Si", 0.5, 0.6667, 0.4773], ["Si", 0.5, 0.1667, 0.4773], ["Si", 0.6667, 0.5, 0.4773], ["Si", 0.8333, 0.8333, 0.4773], ["Si", 0.6667, 1.0, 0.4773], ["Si", 0.8333, 0.3333, 0.4773], ["Si", 0.0, 0.6667, 0.4773], ["Si", 0.0, 0.1667, 0.4773], ["C", 0.1667, 0.6667, 0.4639], ["C", 0.3333, 0.0, 0.4639], ["C", 0.1667, 0.1667, 0.4639], ["C", 0.3333, 0.5, 0.4639], ["C", 0.5, 0.8333, 0.4639], ["C", 0.5, 0.3333, 0.4639], ["C", 0.6667, 0.6667, 0.4639], ["C", 0.8333, 0.0, 0.4639], ["C", 0.6667, 0.1667, 0.4639], ["C", 0.8333, 0.5, 0.4639], ["C", 0.0, 0.8333, 0.4639], ["C", 0.0, 0.3333, 0.4639], ["Si", 0.1667, 0.6667, 0.4236], ["Si", 0.3333, 0.0, 0.4236], ["Si", 0.1667, 0.1667, 0.4236], ["Si", 0.3333, 0.5, 0.4236], ["Si", 0.5, 0.8333, 0.4236], ["Si", 0.5, 0.3333, 0.4236], ["Si", 0.6667, 0.6667, 0.4236], ["Si", 0.8333, 0.0, 0.4236], ["Si", 0.6667, 0.1667, 0.4236], ["Si", 0.8333, 0.5, 0.4236], ["Si", 0.0, 0.8333, 0.4236], ["Si", 0.0, 0.3333, 0.4236], ["C", 1.0, 0.5, 0.4103], ["C", 0.1667, 0.8333, 0.4103], ["C", 0.0, 0.0, 0.4103], ["C", 0.1667, 0.3333, 0.4103], ["C", 0.3333, 0.6667, 0.4103], ["C", 0.3333, 0.1667, 0.4103], ["C", 0.5, 0.5, 0.4103], ["C", 0.6667, 0.8333, 0.4103], ["C", 0.5, 1.0, 0.4103], ["C", 0.6667, 0.3333, 0.4103], ["C", 0.8333, 0.6667, 0.4103], ["C", 0.8333, 0.1667, 0.4103], ["Si", 1.0, 0.5, 0.3699], ["Si", 0.1667, 0.8333, 0.3699], ["Si", 0.0, 0.0, 0.3699], ["Si", 0.1667, 0.3333, 0.3699], ["Si", 0.3333, 0.6667, 0.3699], ["Si", 0.3333, 0.1667, 0.3699], ["Si", 0.5, 0.5, 0.3699], ["Si", 0.6667, 0.8333, 0.3699], ["Si", 0.5, 1.0, 0.3699], ["Si", 0.6667, 0.3333, 0.3699], ["Si", 0.8333, 0.6667, 0.3699], ["Si", 0.8333, 0.1667, 0.3699], ["C", 0.1667, 0.6667, 0.3564], ["C", 0.3333, 0.0, 0.3564], ["C", 0.1667, 0.1667, 0.3564], ["C", 0.3333, 0.5, 0.3564], ["C", 0.5, 0.8333, 0.3564], ["C", 0.5, 0.3333, 0.3564], ["C", 0.6667, 0.6667, 0.3564], ["C", 0.8333, 0.0, 0.3564], ["C", 0.6667, 0.1667, 0.3564], ["C", 0.8333, 0.5, 0.3564], ["C", 0.0, 0.8333, 0.3564], ["C", 0.0, 0.3333, 0.3564], ["H", 0.1667, 0.6667, 0.3336], ["H", 0.3333, 0.0, 0.3336], ["H", 0.1667, 0.1667, 0.3336], ["H", 0.3333, 0.5, 0.3336], ["H", 0.5, 0.8333, 0.3336], ["H", 0.5, 0.3333, 0.3336], ["H", 0.6667, 0.6667, 0.3336], ["H", 0.8333, 0.0, 0.3336], ["H", 0.6667, 0.1667, 0.3336], ["H", 0.8333, 0.5, 0.3336], ["H", 0.0, 0.8333, 0.3336], ["H", 0.0, 0.3333, 0.3336], ["Si", 0.0014, 0.5041, 0.0004], ["Si", 0.1653, 0.8313, 0.999], ["Si", 0.9973, 0.0032, 0.0016], ["Si", 0.1645, 0.3307, 0.0001], ["Si", 0.333, 0.6708, 0.001], ["Si", 0.3293, 0.1675, 0.9996], ["Si", 0.504, 0.5084, 0.9997], ["Si", 0.6658, 0.8439, 0.9993], ["Si", 0.4995, 0.0052, 0.0013], ["Si", 0.6697, 0.3382, 0.9988], ["Si", 0.8273, 0.6695, 0.0007], ["Si", 0.8336, 0.1706, 0.0014], ["C", 0.1665, 0.6685, 0.0143], ["C", 0.3299, 0.0014, 0.0127], ["C", 0.1662, 0.1673, 0.0147], ["C", 0.3332, 0.5016, 0.0122], ["C", 0.4982, 0.8368, 0.0138], ["C", 0.4999, 0.3361, 0.0116], ["C", 0.665, 0.6745, 0.0141], ["C", 0.8323, 0.0034, 0.0144], ["C", 0.6668, 0.1721, 0.0141], ["C", 0.8338, 0.504, 0.0131], ["C", 0.9988, 0.8342, 0.0124], ["C", 0.0012, 0.3372, 0.0134], ["Si", 0.1666, 0.6671, 0.054], ["Si", 0.3323, 0.0001, 0.0534], ["Si", 0.1668, 0.1668, 0.0542], ["Si", 0.3334, 0.5002, 0.0533], ["Si", 0.4999, 0.8338, 0.0539], ["Si", 0.5001, 0.3336, 0.053], ["Si", 0.6663, 0.6684, 0.0538], ["Si", 0.8329, 0.0002, 0.0541], ["Si", 0.6667, 0.1681, 0.0539], ["Si", 0.8333, 0.5004, 0.0535], ["Si", 1.0, 0.8332, 0.0534], ["Si", 0.0004, 0.3341, 0.0537], ["C", 0.1667, 0.5, 0.067], ["C", 0.3333, 0.8333, 0.067], ["C", 0.1667, 1.0, 0.067], ["C", 0.3333, 0.3333, 0.067], ["C", 0.5, 0.6667, 0.067], ["C", 0.5, 0.1667, 0.067], ["C", 0.6667, 0.5, 0.067], ["C", 0.8333, 0.8333, 0.067], ["C", 0.6667, 1.0, 0.067], ["C", 0.8333, 0.3333, 0.067], ["C", 0.0, 0.6667, 0.067], ["C", 0.0, 0.1667, 0.067], ["Si", 0.1667, 0.5, 0.1075], ["Si", 0.3333, 0.8333, 0.1075], ["Si", 0.1667, 1.0, 0.1075], ["Si", 0.3333, 0.3333, 0.1075], ["Si", 0.5, 0.6667, 0.1075], ["Si", 0.5, 0.1667, 0.1075], ["Si", 0.6667, 0.5, 0.1075], ["Si", 0.8333, 0.8333, 0.1075], ["Si", 0.6667, 1.0, 0.1075], ["Si", 0.8333, 0.3333, 0.1075], ["Si", 0.0, 0.6667, 0.1075], ["Si", 0.0, 0.1667, 0.1075], ["C", 0.1667, 0.6667, 0.1209], ["C", 0.3333, 0.0, 0.1209], ["C", 0.1667, 0.1667, 0.1209], ["C", 0.3333, 0.5, 0.1209], ["C", 0.5, 0.8333, 0.1209], ["C", 0.5, 0.3333, 0.1209], ["C", 0.6667, 0.6667, 0.1209], ["C", 0.8333, 0.0, 0.1209], ["C", 0.6667, 0.1667, 0.1209], ["C", 0.8333, 0.5, 0.1209], ["C", 0.0, 0.8333, 0.1209], ["C", 0.0, 0.3333, 0.1209], ["Si", 0.1667, 0.6667, 0.1612], ["Si", 0.3333, 0.0, 0.1612], ["Si", 0.1667, 0.1667, 0.1612], ["Si", 0.3333, 0.5, 0.1612], ["Si", 0.5, 0.8333, 0.1612], ["Si", 0.5, 0.3333, 0.1612], ["Si", 0.6667, 0.6667, 0.1612], ["Si", 0.8333, 0.0, 0.1612], ["Si", 0.6667, 0.1667, 0.1612], ["Si", 0.8333, 0.5, 0.1612], ["Si", 0.0, 0.8333, 0.1612], ["Si", 0.0, 0.3333, 0.1612], ["C", 1.0, 0.5, 0.1745], ["C", 0.1667, 0.8333, 0.1745], ["C", 0.0, 0.0, 0.1745], ["C", 0.1667, 0.3333, 0.1745], ["C", 0.3333, 0.6667, 0.1745], ["C", 0.3333, 0.1667, 0.1745], ["C", 0.5, 0.5, 0.1745], ["C", 0.6667, 0.8333, 0.1745], ["C", 0.5, 1.0, 0.1745], ["C", 0.6667, 0.3333, 0.1745], ["C", 0.8333, 0.6667, 0.1745], ["C", 0.8333, 0.1667, 0.1745], ["Si", 1.0, 0.5, 0.2149], ["Si", 0.1667, 0.8333, 0.2149], ["Si", 0.0, 0.0, 0.2149], ["Si", 0.1667, 0.3333, 0.2149], ["Si", 0.3333, 0.6667, 0.2149], ["Si", 0.3333, 0.1667, 0.2149], ["Si", 0.5, 0.5, 0.2149], ["Si", 0.6667, 0.8333, 0.2149], ["Si", 0.5, 1.0, 0.2149], ["Si", 0.6667, 0.3333, 0.2149], ["Si", 0.8333, 0.6667, 0.2149], ["Si", 0.8333, 0.1667, 0.2149], ["C", 0.1667, 0.6667, 0.2284], ["C", 0.3333, 0.0, 0.2284], ["C", 0.1667, 0.1667, 0.2284], ["C", 0.3333, 0.5, 0.2284], ["C", 0.5, 0.8333, 0.2284], ["C", 0.5, 0.3333, 0.2284], ["C", 0.6667, 0.6667, 0.2284], ["C", 0.8333, 0.0, 0.2284], ["C", 0.6667, 0.1667, 0.2284], ["C", 0.8333, 0.5, 0.2284], ["C", 0.0, 0.8333, 0.2284], ["C", 0.0, 0.3333, 0.2284], ["H", 0.1667, 0.6667, 0.2512], ["H", 0.3333, 0.0, 0.2512], ["H", 0.1667, 0.1667, 0.2512], ["H", 0.3333, 0.5, 0.2512], ["H", 0.5, 0.8333, 0.2512], ["H", 0.5, 0.3333, 0.2512], ["H", 0.6667, 0.6667, 0.2512], ["H", 0.8333, 0.0, 0.2512], ["H", 0.6667, 0.1667, 0.2512], ["H", 0.8333, 0.5, 0.2512], ["H", 0.0, 0.8333, 0.2512], ["H", 0.0, 0.3333, 0.2512], ["O", 0.5664, 0.9008, 0.7487], ["O", 0.6635, 0.8745, 0.9651], ["O", 0.3754, 0.3748, 0.6585], ["O", 0.4016, 0.2238, 0.7375], ["Nb", 0.3851, 0.8602, 0.8833], ["O", 0.9257, 0.7263, 0.9068], ["Nb", 0.3239, 0.0536, 0.8182], ["B", 0.8608, 0.6954, 0.6461], ["O", 0.3936, 0.6277, 0.7712], ["O", 0.7602, 0.9282, 0.8342], ["O", 0.9716, 0.6617, 0.8127], ["O", 0.6246, 0.8113, 0.62], ["O", 0.1715, 0.2748, 0.9122], ["O", 0.0717, 0.2984, 0.7788], ["B", 0.8068, 0.6021, 0.9163], ["O", 0.6961, 0.222, 0.9258], ["B", 0.115, 0.8097, 0.6456], ["Nb", 0.3633, 0.7924, 0.7731], ["O", 0.3495, 0.1893, 0.6216], ["O", 0.7874, 0.7319, 0.6654], ["O", 0.184, 0.5049, 0.9194], ["O", 0.9849, 0.6977, 0.6544], ["O", 0.9056, 0.9061, 0.8793], ["B", 0.9946, 0.7981, 0.8164], ["Nb", 0.1483, 0.1442, 0.9422], ["O", 0.1947, 0.3547, 0.8299], ["O", 0.3469, 0.96, 0.8551], ["Nb", 0.6318, 0.0352, 0.8234], ["B", 0.8751, 0.9377, 0.8195], ["Nb", 0.0789, 0.1338, 0.7731], ["O", 0.4803, 0.4722, 0.7868], ["O", 0.2576, 0.9812, 0.7212], ["O", 0.8444, 0.2157, 0.6181], ["B", 0.4908, 0.7165, 0.6319], ["O", 0.508, 0.5008, 0.6181], ["O", 0.531, 0.5325, 0.9649], ["B", 0.45, 0.4984, 0.6447], ["O", 0.4682, 0.5535, 0.844], ["O", 0.3621, 0.6895, 0.619], ["B", 0.5387, 0.251, 0.732], ["Nb", 0.1729, 0.6523, 0.9417], ["O", 0.8233, 0.1666, 0.967], ["O", 0.3982, 0.7045, 0.8678], ["O", 0.9649, 0.1485, 0.6592], ["O", 0.165, 0.8065, 0.9644], ["O", 0.8761, 0.8142, 0.813], ["O", 0.0044, 0.0213, 0.621], ["O", 0.1584, 0.3039, 0.9659], ["B", 0.4013, 0.5777, 0.8666], ["O", 0.8564, 0.5368, 0.741], ["O", 0.0787, 0.9804, 0.9163], ["O", 0.1907, 0.6775, 0.7951], ["O", 0.1694, 0.8176, 0.6192], ["Nb", 0.9965, 0.2897, 0.8198], ["O", 0.6296, 0.678, 0.7585], ["B", 0.228, 0.4195, 0.9063], ["O", 0.0516, 0.7418, 0.7211], ["Nb", 0.8207, 0.0265, 0.8745], ["Nb", 0.3761, 0.3825, 0.8209], ["O", 0.3356, 0.4712, 0.8862], ["O", 0.6476, 0.2987, 0.6188], ["O", 0.3378, 0.9624, 0.7855], ["Nb", 0.7112, 0.8636, 0.7419], ["O", 0.306, 0.159, 0.9639], ["O", 0.1241, 0.912, 0.8242], ["O", 0.6769, 0.5982, 0.9228], ["B", 0.5288, 0.189, 0.68], ["O", 0.6387, 0.3256, 0.7529], ["O", 0.99, 0.4789, 0.618], ["O", 0.9872, 0.0741, 0.8132], ["O", 0.0133, 0.4712, 0.8197], ["O", 0.8024, 0.0376, 0.9127], ["O", 0.9377, 0.2109, 0.859], ["O", 0.9978, 0.0142, 0.9667], ["O", 0.407, 0.1877, 0.6731], ["O", 0.7963, 0.6625, 0.9662], ["O", 0.1881, 0.9255, 0.6634], ["O", 0.8448, 0.3078, 0.7398], ["O", 0.5251, 0.0334, 0.6183], ["B", 0.2729, 0.1072, 0.7311], ["O", 0.253, 0.1736, 0.7946], ["B", 0.0633, 0.1546, 0.6383], ["O", 0.6283, 0.008, 0.8648], ["O", 0.2763, 0.7841, 0.738], ["B", 0.4987, 0.5905, 0.772], ["B", 0.5939, 0.1647, 0.6323], ["O", 0.135, 0.2883, 0.6209], ["B", 0.0625, 0.6087, 0.8088], ["O", 0.5084, 0.868, 0.8049], ["B", 0.118, 0.9998, 0.6695], ["B", 0.339, 0.229, 0.6515], ["B", 0.6641, 0.5986, 0.9518], ["B", 0.9247, 0.3487, 0.6319], ["O", 0.7595, 0.8545, 0.7042], ["O", 0.9936, 0.943, 0.685], ["O", 0.5079, 0.9298, 0.9142], ["B", 0.9495, 0.3587, 0.7188], ["O", 0.8119, 0.6616, 0.6191], ["O", 0.3975, 0.2457, 0.8399], ["O", 0.8816, 0.9878, 0.7617], ["O", 0.1767, 0.1398, 0.6585], ["O", 0.8036, 0.1748, 0.8054], ["O", 0.0157, 0.5159, 0.9651], ["Nb", 0.6648, 0.0381, 0.9422], ["B", 0.7314, 0.3525, 0.9367], ["B", 0.9815, 0.5945, 0.7252], ["O", 0.9392, 0.3554, 0.6606], ["O", 0.0291, 0.5068, 0.7141], ["B", 0.9692, 0.8694, 0.9013], ["O", 0.5397, 0.1383, 0.819], ["O", 0.6105, 0.1632, 0.661], ["B", 0.7805, 0.3891, 0.7451], ["O", 0.6834, 0.3584, 0.9641], ["O", 0.3242, 0.6749, 0.9654], ["O", 0.8146, 0.4789, 0.9208], ["O", 0.9674, 0.26, 0.7037], ["O", 0.153, 0.1189, 0.7379], ["B", 0.8505, 0.8436, 0.6841], ["O", 0.2186, 0.7667, 0.9063], ["B", 0.9583, 0.2521, 0.6742], ["O", 0.5819, 0.215, 0.7077], ["O", 0.5118, 0.018, 0.9669], ["O", 0.4751, 0.6308, 0.6548], ["B", 0.1938, 0.8366, 0.7259]]}, "structure_after_r2scan": {"lattice_angstrom": [[9.228, 5.328, 0.0], [-9.228, 5.328, 0.0], [0.0, 0.0, 46.862]], "sites_fractional": [["Si", 0.9993, 0.4963, 0.5832], ["Si", 0.1676, 0.8317, 0.5846], ["Si", 0.0014, 0.0027, 0.5859], ["Si", 0.1617, 0.3235, 0.5861], ["Si", 0.3362, 0.669, 0.5843], ["Si", 0.336, 0.1708, 0.5869], ["Si", 0.5006, 0.4986, 0.5838], ["Si", 0.6607, 0.8312, 0.5852], ["Si", 0.5035, 0.0042, 0.5834], ["Si", 0.6632, 0.3283, 0.5835], ["Si", 0.8311, 0.6643, 0.5842], ["Si", 0.8348, 0.1739, 0.5837], ["C", 0.1671, 0.6654, 0.5716], ["C", 0.3333, 0.0015, 0.5724], ["C", 0.1682, 0.1644, 0.5715], ["C", 0.3301, 0.4966, 0.5726], ["C", 0.4996, 0.8356, 0.5705], ["C", 0.4998, 0.3329, 0.5709], ["C", 0.6666, 0.6677, 0.5711], ["C", 0.8314, 0.0005, 0.5734], ["C", 0.6681, 0.1672, 0.5693], ["C", 0.8318, 0.498, 0.5714], ["C", 0.9996, 0.8336, 0.5726], ["C", 0.0032, 0.333, 0.5701], ["Si", 0.1671, 0.6663, 0.5311], ["Si", 0.3332, 0.0008, 0.5316], ["Si", 0.1674, 0.1664, 0.5315], ["Si", 0.3318, 0.4985, 0.5317], ["Si", 0.5001, 0.834, 0.5308], ["Si", 0.4995, 0.3328, 0.531], ["Si", 0.6666, 0.667, 0.5311], ["Si", 0.8326, 0.9999, 0.5318], ["Si", 0.667, 0.1667, 0.5303], ["Si", 0.8324, 0.4992, 0.531], ["Si", 0.0001, 0.8339, 0.5316], ["Si", 0.0011, 0.3331, 0.5307], ["C", 0.1667, 0.5, 0.5177], ["C", 0.3333, 0.8333, 0.5177], ["C", 0.1667, 1.0, 0.5177], ["C", 0.3333, 0.3333, 0.5177], ["C", 0.5, 0.6667, 0.5177], ["C", 0.5, 0.1667, 0.5177], ["C", 0.6667, 0.5, 0.5177], ["C", 0.8333, 0.8333, 0.5177], ["C", 0.6667, 1.0, 0.5177], ["C", 0.8333, 0.3333, 0.5177], ["C", 0.0, 0.6667, 0.5177], ["C", 0.0, 0.1667, 0.5177], ["Si", 0.1667, 0.5, 0.4773], ["Si", 0.3333, 0.8333, 0.4773], ["Si", 0.1667, 1.0, 0.4773], ["Si", 0.3333, 0.3333, 0.4773], ["Si", 0.5, 0.6667, 0.4773], ["Si", 0.5, 0.1667, 0.4773], ["Si", 0.6667, 0.5, 0.4773], ["Si", 0.8333, 0.8333, 0.4773], ["Si", 0.6667, 1.0, 0.4773], ["Si", 0.8333, 0.3333, 0.4773], ["Si", 0.0, 0.6667, 0.4773], ["Si", 0.0, 0.1667, 0.4773], ["C", 0.1667, 0.6667, 0.4639], ["C", 0.3333, 0.0, 0.4639], ["C", 0.1667, 0.1667, 0.4639], ["C", 0.3333, 0.5, 0.4639], ["C", 0.5, 0.8333, 0.4639], ["C", 0.5, 0.3333, 0.4639], ["C", 0.6667, 0.6667, 0.4639], ["C", 0.8333, 0.0, 0.4639], ["C", 0.6667, 0.1667, 0.4639], ["C", 0.8333, 0.5, 0.4639], ["C", 0.0, 0.8333, 0.4639], ["C", 0.0, 0.3333, 0.4639], ["Si", 0.1667, 0.6667, 0.4236], ["Si", 0.3333, 0.0, 0.4236], ["Si", 0.1667, 0.1667, 0.4236], ["Si", 0.3333, 0.5, 0.4236], ["Si", 0.5, 0.8333, 0.4236], ["Si", 0.5, 0.3333, 0.4236], ["Si", 0.6667, 0.6667, 0.4236], ["Si", 0.8333, 0.0, 0.4236], ["Si", 0.6667, 0.1667, 0.4236], ["Si", 0.8333, 0.5, 0.4236], ["Si", 0.0, 0.8333, 0.4236], ["Si", 0.0, 0.3333, 0.4236], ["C", 1.0, 0.5, 0.4103], ["C", 0.1667, 0.8333, 0.4103], ["C", 0.0, 0.0, 0.4103], ["C", 0.1667, 0.3333, 0.4103], ["C", 0.3333, 0.6667, 0.4103], ["C", 0.3333, 0.1667, 0.4103], ["C", 0.5, 0.5, 0.4103], ["C", 0.6667, 0.8333, 0.4103], ["C", 0.5, 1.0, 0.4103], ["C", 0.6667, 0.3333, 0.4103], ["C", 0.8333, 0.6667, 0.4103], ["C", 0.8333, 0.1667, 0.4103], ["Si", 1.0, 0.5, 0.3699], ["Si", 0.1667, 0.8333, 0.3699], ["Si", 0.0, 0.0, 0.3699], ["Si", 0.1667, 0.3333, 0.3699], ["Si", 0.3333, 0.6667, 0.3699], ["Si", 0.3333, 0.1667, 0.3699], ["Si", 0.5, 0.5, 0.3699], ["Si", 0.6667, 0.8333, 0.3699], ["Si", 0.5, 1.0, 0.3699], ["Si", 0.6667, 0.3333, 0.3699], ["Si", 0.8333, 0.6667, 0.3699], ["Si", 0.8333, 0.1667, 0.3699], ["C", 0.1667, 0.6667, 0.3564], ["C", 0.3333, 0.0, 0.3564], ["C", 0.1667, 0.1667, 0.3564], ["C", 0.3333, 0.5, 0.3564], ["C", 0.5, 0.8333, 0.3564], ["C", 0.5, 0.3333, 0.3564], ["C", 0.6667, 0.6667, 0.3564], ["C", 0.8333, 0.0, 0.3564], ["C", 0.6667, 0.1667, 0.3564], ["C", 0.8333, 0.5, 0.3564], ["C", 0.0, 0.8333, 0.3564], ["C", 0.0, 0.3333, 0.3564], ["H", 0.1667, 0.6667, 0.3336], ["H", 0.3333, 0.0, 0.3336], ["H", 0.1667, 0.1667, 0.3336], ["H", 0.3333, 0.5, 0.3336], ["H", 0.5, 0.8333, 0.3336], ["H", 0.5, 0.3333, 0.3336], ["H", 0.6667, 0.6667, 0.3336], ["H", 0.8333, 0.0, 0.3336], ["H", 0.6667, 0.1667, 0.3336], ["H", 0.8333, 0.5, 0.3336], ["H", 0.0, 0.8333, 0.3336], ["H", 0.0, 0.3333, 0.3336], ["Si", 0.0005, 0.5007, 0.0005], ["Si", 0.1659, 0.8283, 0.999], ["Si", 0.997, 0.0001, 0.0019], ["Si", 0.1657, 0.3286, 0.0002], ["Si", 0.3327, 0.667, 0.001], ["Si", 0.33, 0.1652, 0.9996], ["Si", 0.5044, 0.5055, 0.9996], ["Si", 0.6663, 0.8395, 0.0], ["Si", 0.4998, 0.0017, 0.0011], ["Si", 0.6687, 0.3341, 0.9989], ["Si", 0.8277, 0.6662, 0.0009], ["Si", 0.8337, 0.1674, 0.0015], ["C", 0.1664, 0.6656, 0.0142], ["C", 0.3309, 0.999, 0.0124], ["C", 0.1662, 0.1647, 0.0146], ["C", 0.334, 0.4993, 0.0122], ["C", 0.498, 0.8336, 0.0137], ["C", 0.5001, 0.3339, 0.0116], ["C", 0.6655, 0.6714, 0.0142], ["C", 0.8326, 0.0008, 0.0146], ["C", 0.6667, 0.1689, 0.0139], ["C", 0.8331, 0.5007, 0.013], ["C", 0.9993, 0.8317, 0.0123], ["C", 0.0013, 0.3344, 0.0132], ["Si", 0.1666, 0.6666, 0.054], ["Si", 0.3324, 0.9995, 0.0534], ["Si", 0.1667, 0.1663, 0.0542], ["Si", 0.3336, 0.4997, 0.0534], ["Si", 0.4996, 0.8331, 0.0539], ["Si", 0.5, 0.3332, 0.053], ["Si", 0.6662, 0.6679, 0.054], ["Si", 0.8329, 0.9998, 0.0543], ["Si", 0.6667, 0.1675, 0.0539], ["Si", 0.8332, 0.4997, 0.0536], ["Si", 0.0001, 0.8328, 0.0534], ["Si", 0.0004, 0.3335, 0.0537], ["C", 0.1667, 0.5, 0.067], ["C", 0.3333, 0.8333, 0.067], ["C", 0.1667, 1.0, 0.067], ["C", 0.3333, 0.3333, 0.067], ["C", 0.5, 0.6667, 0.067], ["C", 0.5, 0.1667, 0.067], ["C", 0.6667, 0.5, 0.067], ["C", 0.8333, 0.8333, 0.067], ["C", 0.6667, 1.0, 0.067], ["C", 0.8333, 0.3333, 0.067], ["C", 0.0, 0.6667, 0.067], ["C", 0.0, 0.1667, 0.067], ["Si", 0.1667, 0.5, 0.1075], ["Si", 0.3333, 0.8333, 0.1075], ["Si", 0.1667, 1.0, 0.1075], ["Si", 0.3333, 0.3333, 0.1075], ["Si", 0.5, 0.6667, 0.1075], ["Si", 0.5, 0.1667, 0.1075], ["Si", 0.6667, 0.5, 0.1075], ["Si", 0.8333, 0.8333, 0.1075], ["Si", 0.6667, 1.0, 0.1075], ["Si", 0.8333, 0.3333, 0.1075], ["Si", 0.0, 0.6667, 0.1075], ["Si", 0.0, 0.1667, 0.1075], ["C", 0.1667, 0.6667, 0.1209], ["C", 0.3333, 0.0, 0.1209], ["C", 0.1667, 0.1667, 0.1209], ["C", 0.3333, 0.5, 0.1209], ["C", 0.5, 0.8333, 0.1209], ["C", 0.5, 0.3333, 0.1209], ["C", 0.6667, 0.6667, 0.1209], ["C", 0.8333, 0.0, 0.1209], ["C", 0.6667, 0.1667, 0.1209], ["C", 0.8333, 0.5, 0.1209], ["C", 0.0, 0.8333, 0.1209], ["C", 0.0, 0.3333, 0.1209], ["Si", 0.1667, 0.6667, 0.1612], ["Si", 0.3333, 0.0, 0.1612], ["Si", 0.1667, 0.1667, 0.1612], ["Si", 0.3333, 0.5, 0.1612], ["Si", 0.5, 0.8333, 0.1612], ["Si", 0.5, 0.3333, 0.1612], ["Si", 0.6667, 0.6667, 0.1612], ["Si", 0.8333, 0.0, 0.1612], ["Si", 0.6667, 0.1667, 0.1612], ["Si", 0.8333, 0.5, 0.1612], ["Si", 0.0, 0.8333, 0.1612], ["Si", 0.0, 0.3333, 0.1612], ["C", 1.0, 0.5, 0.1745], ["C", 0.1667, 0.8333, 0.1745], ["C", 0.0, 0.0, 0.1745], ["C", 0.1667, 0.3333, 0.1745], ["C", 0.3333, 0.6667, 0.1745], ["C", 0.3333, 0.1667, 0.1745], ["C", 0.5, 0.5, 0.1745], ["C", 0.6667, 0.8333, 0.1745], ["C", 0.5, 1.0, 0.1745], ["C", 0.6667, 0.3333, 0.1745], ["C", 0.8333, 0.6667, 0.1745], ["C", 0.8333, 0.1667, 0.1745], ["Si", 1.0, 0.5, 0.2149], ["Si", 0.1667, 0.8333, 0.2149], ["Si", 0.0, 0.0, 0.2149], ["Si", 0.1667, 0.3333, 0.2149], ["Si", 0.3333, 0.6667, 0.2149], ["Si", 0.3333, 0.1667, 0.2149], ["Si", 0.5, 0.5, 0.2149], ["Si", 0.6667, 0.8333, 0.2149], ["Si", 0.5, 1.0, 0.2149], ["Si", 0.6667, 0.3333, 0.2149], ["Si", 0.8333, 0.6667, 0.2149], ["Si", 0.8333, 0.1667, 0.2149], ["C", 0.1667, 0.6667, 0.2284], ["C", 0.3333, 0.0, 0.2284], ["C", 0.1667, 0.1667, 0.2284], ["C", 0.3333, 0.5, 0.2284], ["C", 0.5, 0.8333, 0.2284], ["C", 0.5, 0.3333, 0.2284], ["C", 0.6667, 0.6667, 0.2284], ["C", 0.8333, 0.0, 0.2284], ["C", 0.6667, 0.1667, 0.2284], ["C", 0.8333, 0.5, 0.2284], ["C", 0.0, 0.8333, 0.2284], ["C", 0.0, 0.3333, 0.2284], ["H", 0.1667, 0.6667, 0.2512], ["H", 0.3333, 0.0, 0.2512], ["H", 0.1667, 0.1667, 0.2512], ["H", 0.3333, 0.5, 0.2512], ["H", 0.5, 0.8333, 0.2512], ["H", 0.5, 0.3333, 0.2512], ["H", 0.6667, 0.6667, 0.2512], ["H", 0.8333, 0.0, 0.2512], ["H", 0.6667, 0.1667, 0.2512], ["H", 0.8333, 0.5, 0.2512], ["H", 0.0, 0.8333, 0.2512], ["H", 0.0, 0.3333, 0.2512], ["O", 0.593, 0.8543, 0.7544], ["O", 0.6663, 0.8668, 0.9654], ["O", 0.3805, 0.373, 0.6585], ["O", 0.4223, 0.2176, 0.7368], ["Nb", 0.3948, 0.8287, 0.8839], ["O", 0.9403, 0.7107, 0.9118], ["Nb", 0.3442, 0.0083, 0.8166], ["B", 0.8691, 0.6877, 0.6455], ["O", 0.4031, 0.5738, 0.77], ["O", 0.779, 0.8875, 0.8357], ["O", 0.9823, 0.6052, 0.8136], ["O", 0.6267, 0.809, 0.6199], ["O", 0.1303, 0.2474, 0.9128], ["O", 0.079, 0.2277, 0.7765], ["B", 0.8106, 0.5888, 0.9182], ["O", 0.6896, 0.2052, 0.9259], ["B", 0.123, 0.8082, 0.6457], ["Nb", 0.3797, 0.742, 0.7727], ["O", 0.3524, 0.1888, 0.6213], ["O", 0.7929, 0.7216, 0.6648], ["O", 0.1742, 0.4912, 0.9195], ["O", 0.9939, 0.6949, 0.6552], ["O", 0.9121, 0.8764, 0.8825], ["B", 0.01, 0.7436, 0.8175], ["Nb", 0.1461, 0.1364, 0.9434], ["O", 0.2087, 0.3067, 0.828], ["O", 0.3613, 0.9237, 0.8543], ["Nb", 0.643, 0.976, 0.823], ["B", 0.8949, 0.89, 0.8228], ["Nb", 0.097, 0.0679, 0.7731], ["O", 0.4926, 0.4299, 0.7907], ["O", 0.3335, 0.9746, 0.7217], ["O", 0.8449, 0.2134, 0.618], ["B", 0.4933, 0.7145, 0.6316], ["O", 0.5086, 0.5009, 0.6179], ["O", 0.5325, 0.5292, 0.9646], ["B", 0.4535, 0.4974, 0.6447], ["O", 0.4762, 0.5086, 0.8505], ["O", 0.3641, 0.6861, 0.619], ["B", 0.5654, 0.2717, 0.7299], ["Nb", 0.1707, 0.6444, 0.9423], ["O", 0.8244, 0.1602, 0.9669], ["O", 0.399, 0.6652, 0.8699], ["O", 0.969, 0.1436, 0.659], ["O", 0.1666, 0.8005, 0.9642], ["O", 0.8918, 0.7619, 0.8189], ["O", 0.009, 0.0186, 0.6207], ["O", 0.1638, 0.3017, 0.966], ["B", 0.4008, 0.5377, 0.8708], ["O", 0.8877, 0.5579, 0.7356], ["O", 0.0923, 0.969, 0.9182], ["O", 0.1947, 0.6269, 0.791], ["O", 0.1717, 0.8185, 0.6191], ["Nb", 0.0052, 0.2296, 0.8165], ["O", 0.635, 0.6137, 0.7573], ["B", 0.207, 0.3947, 0.9081], ["O", 0.1071, 0.7521, 0.7197], ["Nb", 0.8313, 0.998, 0.8762], ["Nb", 0.3971, 0.3473, 0.8254], ["O", 0.3236, 0.4327, 0.8901], ["O", 0.6495, 0.2977, 0.6182], ["O", 0.3619, 0.9155, 0.7845], ["Nb", 0.7272, 0.8065, 0.7444], ["O", 0.3085, 0.1558, 0.964], ["O", 0.1445, 0.8585, 0.8207], ["O", 0.6829, 0.5921, 0.9229], ["B", 0.5454, 0.2004, 0.6783], ["O", 0.6652, 0.3556, 0.7501], ["O", 0.991, 0.4761, 0.6179], ["O", 0.0087, 0.0224, 0.8146], ["O", 0.0207, 0.4101, 0.8134], ["O", 0.8108, 0.0273, 0.9132], ["O", 0.948, 0.1718, 0.8565], ["O", 0.9938, 0.0083, 0.9668], ["O", 0.4171, 0.1876, 0.6724], ["O", 0.7973, 0.6568, 0.9664], ["O", 0.1965, 0.9236, 0.6639], ["O", 0.8655, 0.3245, 0.7395], ["O", 0.5279, 0.032, 0.618], ["B", 0.3123, 0.0839, 0.7307], ["O", 0.2725, 0.1199, 0.7941], ["B", 0.0654, 0.1514, 0.6374], ["O", 0.6366, 0.9616, 0.8646], ["O", 0.3167, 0.7562, 0.7365], ["B", 0.5077, 0.5365, 0.7724], ["B", 0.6006, 0.1644, 0.6312], ["O", 0.1357, 0.2854, 0.6207], ["B", 0.0696, 0.5523, 0.8057], ["O", 0.5063, 0.8036, 0.8082], ["B", 0.1255, 0.998, 0.6691], ["B", 0.344, 0.2272, 0.6511], ["B", 0.6661, 0.5935, 0.9519], ["B", 0.9274, 0.3458, 0.6316], ["O", 0.7697, 0.8276, 0.7063], ["O", 0.998, 0.9374, 0.6842], ["O", 0.5184, 0.9062, 0.9142], ["B", 0.9682, 0.3617, 0.7181], ["O", 0.8216, 0.6545, 0.6188], ["O", 0.4167, 0.2006, 0.8398], ["O", 0.9014, 0.912, 0.7647], ["O", 0.183, 0.1371, 0.6586], ["O", 0.8139, 0.1079, 0.8026], ["O", 0.0121, 0.5094, 0.9652], ["Nb", 0.6675, 0.0267, 0.9429], ["B", 0.7248, 0.3356, 0.9369], ["B", 0.0191, 0.6046, 0.7222], ["O", 0.9446, 0.3517, 0.6605], ["O", 0.0585, 0.5085, 0.7128], ["B", 0.9826, 0.8526, 0.905], ["O", 0.5594, 0.0876, 0.8173], ["O", 0.6225, 0.1666, 0.66], ["B", 0.8062, 0.4121, 0.742], ["O", 0.6789, 0.3464, 0.964], ["O", 0.3225, 0.6657, 0.9652], ["O", 0.8074, 0.4598, 0.9206], ["O", 0.9741, 0.256, 0.7034], ["O", 0.1756, 0.0584, 0.7383], ["B", 0.8588, 0.8304, 0.6838], ["O", 0.2272, 0.7544, 0.9058], ["B", 0.9641, 0.2484, 0.6737], ["O", 0.6124, 0.2498, 0.7048], ["O", 0.513, 0.0088, 0.9665], ["O", 0.4788, 0.6297, 0.655], ["B", 0.2511, 0.8285, 0.7247]]}, "definitions": "The barrier for holes is the channel's valence edge less the insulator's, and that for electrons is the insulator's conduction edge less the channel's. By our own rule, the glass's valence edge passes over one filled level for every 20 anions, which in oxides usually puts it 0.2 to 0.7 eV under the highest, and with nitrogen can put it further. Its conduction edge passes over up to as many empty levels that are spread over fewer than ten atoms.", "run_times": ["r²SCAN and HSE06 on the channel's crystal (8 atoms): 8 s on 16 vCPUs (Intel Xeon).", "melt, quench and vibrations of the glass with PET-MAD, 6 runs (112 atoms): 1,916 to 3,108 s each on 4 vCPUs (AMD EPYC).", "r²SCAN relaxation of the glass in the DFT code, 6 runs (112 atoms): 292 to 1,281 s each on 16 vCPUs (AMD EPYC, Intel Xeon).", "levels of the glass in the DFT code, once with HSE06 and twice with dielectric-dependent PBE0, 6 runs (112 atoms): 316 to 474 s each on 16 vCPUs (AMD EPYC, Intel Xeon).", "melt and quench of the insulator on the channel with PET-MAD, 10 runs (292 atoms): 987 to 1,894 s each on 16 vCPUs (AMD EPYC, Intel Xeon).", "r²SCAN relaxation of the stack in the DFT code, 10 runs (388 atoms): 258 to 511 s each on 16 vCPUs (AMD EPYC, Intel Xeon)."]}